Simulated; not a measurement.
{"formula": "PdPt", "space_group": "P4/mmm", "property": "band gap", "method": {"name": "HSE06, without phonons or spin–orbit coupling", "program": "dft", "known_error": "In our tests HSE06 closed several narrow gaps, of up to 0.3 eV, and an optical one of 0.75 eV. A zero can also be false where the real crystal has a lower symmetry."}, "caution": "The crystal's structure or ground state is in some doubt; see the notes after the results.", "values": {"band_gap_eV": 0.0}, "structure": {"cell": {"a": 2.769, "c": 3.933}, "sites": [["Pd", "1a", 0, 0, 0], ["Pt", "1d", 0.5, 0.5, 0.5]], "relaxed_in": "r²SCAN", "starting_structure": "a calculated one from the Alexandria database"}, "ground_state": {"method": "r²SCAN", "program": "dft", "energy_above_hull_meV_per_atom": 8, "band_gap_eV": 0.0, "band_gap_with_spin_orbit_eV": 0.0, "magnetic_order": "ferromagnetic", "kind_of_order_is_decided_in_this_method": false}, "notes_on_the_results": {"notes": ["Neither spin has a gap at the Fermi level in HSE06.", "The remaining notes are on the crystal's structure and ground state.", "The crystal lies 8 meV per atom above another structure of this formula, one from the Materials Project in space group R-3m.", "The magnetic order is undecided, since the lowest states are too close to rank with confidence. DFT often gives a metal weak moments that the real one lacks, so this one's may not be real.", "The moments vanish in a run with spin–orbit coupling, so the magnetic order that is given may exist only without it."]}, "run_times": {"this_property": ["HSE06 single point with band energies (2 atoms, 500 k-points, bands at 6 k-points, spin-polarised): 14 s on 16 vCPUs (AMD EPYC)."]}}